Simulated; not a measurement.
{"formula": "In2ZrF11", "space_group": "Ibam", "property": "a calculation that gave no result", "of": {"calculation": "magnetocrystalline anisotropy", "settings": {"functional": "r2SCAN", "self-consistent": false}}, "method": {"name": "magnetocrystalline anisotropy, for the crystal as relaxed in r²SCAN", "program": "dft"}, "notes": ["The remaining notes are on the crystal's structure and ground state.", "Where the moments lie on non-metals, the gap in r²SCAN can be far narrower than a hybrid functional's.", "r²SCAN can choose the wrong magnetic order, or give one to a crystal that really has none."], "caution": "The crystal's structure or ground state is in some doubt; see the notes after the results.", "structure": {"cell": {"a": 7.8, "b": 9.807, "c": 10.315}, "sites": [["In", "8j", 0.1659, 0.3049, 0], ["Zr", "4a", 0, 0, 0.25], ["F", "4d", 0.5, 0, 0], ["F", "8j", 0.1066, 0.6899, 0], ["F", "16k", 0.0978, 0.1665, 0.1453], ["F", "16k", 0.2089, 0.0734, 0.364]], "relaxed_in": "r²SCAN", "starting_structure": "a calculated one from the Alexandria database"}, "ground_state": {"method": "r²SCAN", "program": "dft", "energy_above_hull_meV_per_atom": 81, "magnetic_order": "ferromagnetic", "kind_of_order_is_decided_in_this_method": false}, "notes_on_the_results": {"notes": ["The anisotropy is not settled, since the spins' response to spin–orbit coupling comes out unstable in second variation. Self-consistent runs, which don't need that response, weren't made. An unstable response may be the method's fault, or the calculated collinear order may be no minimum.", "The remaining notes are on the crystal's structure and ground state.", "The magnetic order is undecided, since the lowest states are too close to rank with confidence."]}, "run_times": {"this_calculation": ["r²SCAN single point with force-theorem magnetic anisotropy, stopped by an error, 3 runs (28 atoms, 3×3×3 k-mesh, spin-polarised): 36 to 70 s each on 16 vCPUs (AMD EPYC), summing to 2.6 min.", "r²SCAN single point (28 atoms, 3×3×3 k-mesh, spin-polarised): 19 s on 4 vCPUs (AMD EPYC).", "pymatgen, Ewald sums of magnetic dipoles: 1 s on 4 vCPUs (Intel Xeon).", "Together these used 43 vCPU-minutes."]}}